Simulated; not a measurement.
{"formula": "Cs2H6TeO6Cl2", "space_group": "P2_1/c", "property": "Bader charges", "method": {"name": "r²SCAN, with Bader's analysis of the density", "program": "our DFT code", "known_error": "In our tests on over 100 crystals, our DFT code's and VASP's mean charges of an element differed by 0.01 e in the median, and by about 0.3 e at most, in perchlorates, where our DFT code's match a calculation with all the electrons."}, "notes": ["A Bader charge is not an oxidation state: in a salt it's usually smaller, and in an alloy it also counts how the atoms share the space.", "Our own script averages the atoms' charges, and gives any maximum of the density on a bond between two like atoms of a non-metal or metalloid to those atoms.", "The values leave out spin–orbit coupling.", "The remaining notes are on the crystal's structure and ground state.", "The gap in r²SCAN is typically 20 to 30% too narrow, by our tests."], "values": {"mean_charges_e": {"Cs": 0.9, "H": 0.61, "Te": 3.48, "Cl": -0.78, "O": -1.23}, "mean_basin_volumes_Å3": {"Cs": 36.5, "H": 2.1, "Te": 8.5, "Cl": 33.6, "O": 17.4}}, "structure": {"cell": {"a": 6.282, "b": 11.19, "c": 7.923, "beta": 107.84}, "sites": [["Cs", "4e", 0.2416, 0.1301, 0.5576], ["H", "4e", 0.1556, 0.643, 0.3315], ["H", "4e", 0.2188, 0.6534, 0.7], ["H", "4e", 0.3821, 0.0795, 0.0744], ["Te", "2a", 0, 0, 0], ["Cl", "4e", 0.3773, 0.6692, 0.1877], ["O", "4e", 0.0168, 0.6406, 0.3654], ["O", "4e", 0.1734, 0.5723, 0.7213], ["O", "4e", 0.2643, 0.0674, 0.9613]], "relaxed_in": "r²SCAN", "starting_structure": "a calculated one from the Open Quantum Materials Database"}, "ground_state": {"method": "r²SCAN", "program": "our DFT code", "energy_above_hull_meV_per_atom": 0, "magnetic_order": "none"}, "run_times": {"this_property": ["Our DFT code, r²SCAN single point with Bader charges (34 atoms, 90 k-points): 46 s on 16 vCPUs (Intel Xeon)."]}}